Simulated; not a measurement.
{"material": "amorphous Al₀.₇Sc₀.₃O₁.₂₉N₀.₁₄ on Ga₂AsP", "family": "amorphous insulators on silicon, germanium and other cubic channels", "design": {"channel": "Ga2AsP", "host": "Al", "guest": "Sc", "share": 0.3, "nitrogen": 0.1}, "what": "one periodic stack of amorphous Al₀.₇Sc₀.₃O₁.₂₉N₀.₁₄ and Ga₂AsP(001), with two interfaces", "formula": "Al42Ga48Sc18As20N10O87P20", "method": "A stack is periodic, with two abrupt interfaces on Ga₂AsP(001), and has no native oxide, interlayer, hydrogen or fixed charge. Both of the channel's faces end in Ga. The insulator has just enough extra anions to take the electrons of the faces' cut bonds. The channel is an unstrained, ordered cell of eight atoms, and not a random alloy. The insulator was melted and quenched between the faces by the learned potential PET-MAD, with every mass set to 25 u, under restraints that keep the channel whole, its back bonds free of anions, the anions apart and the film unpolarised. Then r²SCAN relaxed it for up to about eight steps at one k-point, with the channel's inner planes held, and lined up the two sides by the potentials at their atoms. The insulator's edges are medians over 6 cells of the glass alone, which PET-MAD quenched and r²SCAN relaxed. They are from PBE0 with 1/ε∞ of exact exchange, in one snapshot of PET-MAD's zero-point and 300 K vibrations. The channel's edges are HSE06's at r²SCAN's lattice, with the valence edge raised as spin–orbit coupling raises r²SCAN's. The code is our DFT code, but for the channel's lattice and spin–orbit shift and the glass's ε∞, which are VASP's.", "check_against_measurements": {"summary": "This method failed its check, against internal photoemission from one group on 12 channels and photoemission from seven groups on silicon. Between channels, a change in the insulator's conduction edge over the channel's valence edge was 0.68 eV off (root mean square), where 0.5 was allowed and predicting no change gives 0.70. A change of insulator was 0.69 eV off for electrons, against 0.64, and 0.87 for holes, against 0.92. Without silica, both were about twice as far off as predicting no change. Against internal photoemission, the conduction edges of insulators other than silica lay 0.5 eV too low on silicon, on average, and 0.5 eV too high on germanium. Barriers for holes were 0.7 eV too high on average, and Al₂O₃'s and HfO₂'s on silicon 0.9 to 2.3 eV too high. Nine of the alloy channels weren't compared, SiGe among them. The channel's gap, which the barrier for electrons subtracts, is unchecked, as are the density, the permittivity and the bonds.", "properties": {}}, "caveats": ["The potential feels no long-range field, and it sets where the ions near the interface end up, and so the interface's dipole. Melting eight pairs again in r²SCAN moved their mean barriers by up to 0.7 eV, and the standard errors leave that out.", "A stack has a gap if r²SCAN gives it over 0.3 eV at its one k-point. The others are averaged in, and the mean is unsound if they are the majority.", "By our own rule, a cell is partly crystallised if its cations' strongest Bragg peak is over half a perfect crystal's. Glassy ones have 0.15 to 0.4 of it, and some lie between.", "The hybrid's gaps of these glasses can miss those of real films by about 2 eV either way. Silica's is 9.9 eV against a measured 8.9 (Afanas'ev and Stesmans, 2000)."], "this_stack": {"electron_barrier_ev": 2.298, "hole_barrier_ev": 1.856, "r2scan_gap_at_one_k_point_ev": 1.226}, "mean_of_all_stacks": {"electron_barrier_ev": 1.739, "hole_barrier_ev": 2.416, "percent_with_a_gap": 100.0}, "partly_crystallised": false, "strongest_bragg_peak_of_the_cations": 0.238, "mean_atom_of_the_channel_faces": {"bonds_to_insulator_anions": 1.875, "bonds_to_insulator_cations": 0.25, "bonds_along_the_face": 0.0, "share_with_under_four_bonds": 0.125}, "largest_force_left_ev_angstrom": 0.088, "quench_ps": 13.8, "structure_from_learned_potential": {"lattice_angstrom": [[11.115, 0.0, 0.0], [0.0, 11.115, 0.0], [0.0, 0.0, 32.057]], "sites_fractional": [["Ga", 0.9865, 0.9879, 0.4276], ["Ga", 0.2441, 0.2314, 0.4291], ["Ga", 0.0036, 0.4688, 0.4389], ["Ga", 0.2542, 0.8127, 0.434], ["Ga", 0.4935, 0.9786, 0.4344], ["Ga", 0.7707, 0.2808, 0.4383], ["Ga", 0.5267, 0.5456, 0.4379], ["Ga", 0.7691, 0.7563, 0.4294], ["P", 0.1325, 0.372, 0.3912], ["As", 0.3842, 0.1209, 0.389], ["P", 0.125, 0.8891, 0.3838], ["As", 0.3735, 0.6464, 0.3947], ["P", 0.6287, 0.3894, 0.3959], ["As", 0.8701, 0.1364, 0.3921], ["P", 0.6302, 0.8725, 0.3901], ["As", 0.8947, 0.6158, 0.3925], ["Ga", 0.0059, 0.2501, 0.3467], ["Ga", 0.2503, 0.0083, 0.3438], ["Ga", 0.0086, 0.7486, 0.3463], ["Ga", 0.2549, 0.5088, 0.349], ["Ga", 0.511, 0.2588, 0.3488], ["Ga", 0.7452, 0.003, 0.3476], ["Ga", 0.5062, 0.7519, 0.347], ["Ga", 0.751, 0.5033, 0.3486], ["P", 0.125, 0.125, 0.3034], ["As", 0.375, 0.375, 0.3034], ["P", 0.125, 0.625, 0.3034], ["As", 0.375, 0.875, 0.3034], ["P", 0.625, 0.125, 0.3034], ["As", 0.875, 0.375, 0.3034], ["P", 0.625, 0.625, 0.3034], ["As", 0.875, 0.875, 0.3034], ["Ga", 0.0044, 0.0, 0.26], ["Ga", 0.2456, 0.25, 0.26], ["Ga", 0.0044, 0.5, 0.26], ["Ga", 0.2456, 0.75, 0.26], ["Ga", 0.5044, 0.0, 0.26], ["Ga", 0.7456, 0.25, 0.26], ["Ga", 0.5044, 0.5, 0.26], ["Ga", 0.7456, 0.75, 0.26], ["P", 0.125, 0.375, 0.2167], ["As", 0.375, 0.125, 0.2167], ["P", 0.125, 0.875, 0.2167], ["As", 0.375, 0.625, 0.2167], ["P", 0.625, 0.375, 0.2167], ["As", 0.875, 0.125, 0.2167], ["P", 0.625, 0.875, 0.2167], ["As", 0.875, 0.625, 0.2167], ["Ga", 0.0044, 0.25, 0.1734], ["Ga", 0.2456, 0.0, 0.1734], ["Ga", 0.0044, 0.75, 0.1734], ["Ga", 0.2456, 0.5, 0.1734], ["Ga", 0.5044, 0.25, 0.1734], ["Ga", 0.7456, 0.0, 0.1734], ["Ga", 0.5044, 0.75, 0.1734], ["Ga", 0.7456, 0.5, 0.1734], ["P", 0.125, 0.125, 0.13], ["As", 0.375, 0.375, 0.13], ["P", 0.125, 0.625, 0.13], ["As", 0.375, 0.875, 0.13], ["P", 0.625, 0.125, 0.13], ["As", 0.875, 0.375, 0.13], ["P", 0.625, 0.625, 0.13], ["As", 0.875, 0.875, 0.13], ["Ga", 0.0135, 0.9949, 0.088], ["Ga", 0.2467, 0.2489, 0.0843], ["Ga", 0.0026, 0.501, 0.0848], ["Ga", 0.2467, 0.7479, 0.0876], ["Ga", 0.4985, 0.0007, 0.0847], ["Ga", 0.7484, 0.2483, 0.089], ["Ga", 0.5056, 0.5004, 0.0864], ["Ga", 0.7443, 0.7464, 0.0863], ["P", 0.1236, 0.3731, 0.0399], ["As", 0.3728, 0.1253, 0.0365], ["P", 0.1344, 0.8746, 0.0436], ["As", 0.369, 0.6213, 0.0426], ["P", 0.6316, 0.3742, 0.0453], ["As", 0.8821, 0.1209, 0.0485], ["P", 0.6175, 0.8608, 0.0419], ["As", 0.8727, 0.6308, 0.0395], ["Ga", 0.9973, 0.242, 0.0], ["Ga", 0.2835, 0.956, 0.9955], ["Ga", 0.0064, 0.7631, 0.9985], ["Ga", 0.2043, 0.5366, 0.9999], ["Ga", 0.5307, 0.2398, 0.0002], ["Ga", 0.7205, 0.0229, 0.0148], ["Ga", 0.4791, 0.751, 0.9953], ["Ga", 0.7807, 0.4627, 0.0023], ["N", 0.9945, 0.5273, 0.6484], ["Al", 0.855, 0.8502, 0.5745], ["O", 0.2758, 0.6103, 0.804], ["O", 0.646, 0.4404, 0.6871], ["Al", 0.0337, 0.9974, 0.94], ["O", 0.5206, 0.1412, 0.7813], ["O", 0.856, 0.5287, 0.8095], ["O", 0.0678, 0.2229, 0.6601], ["O", 0.2442, 0.9309, 0.5392], ["Al", 0.6066, 0.1671, 0.5067], ["O", 0.336, 0.7626, 0.6835], ["O", 0.4198, 0.5284, 0.7256], ["O", 0.829, 0.2851, 0.7891], ["O", 0.076, 0.3691, 0.8115], ["Al", 0.581, 0.4908, 0.7346], ["N", 0.6523, 0.1377, 0.9825], ["O", 0.912, 0.3785, 0.8787], ["Al", 0.1939, 0.68, 0.8409], ["O", 0.7423, 0.2423, 0.4938], ["O", 0.6081, 0.0681, 0.5501], ["O", 0.6379, 0.1584, 0.6379], ["O", 0.7465, 0.0665, 0.7835], ["Sc", 0.1704, 0.1222, 0.618], ["Al", 0.2863, 0.9429, 0.8268], ["N", 0.4013, 0.8645, 0.9615], ["O", 0.5414, 0.1246, 0.9028], ["O", 0.0742, 0.9857, 0.4773], ["O", 0.5491, 0.6545, 0.6669], ["O", 0.8251, 0.308, 0.656], ["Al", 0.8337, 0.3543, 0.9255], ["Al", 0.9994, 0.5765, 0.5279], ["O", 0.5921, 0.5062, 0.5366], ["Sc", 0.1589, 0.3255, 0.5321], ["O", 0.1919, 0.6134, 0.7225], ["O", 0.9362, 0.556, 0.736], ["O", 0.2095, 0.1983, 0.4829], ["Al", 0.3707, 0.1809, 0.6714], ["Sc", 0.6479, 0.7791, 0.7077], ["Al", 0.3989, 0.6159, 0.6773], ["O", 0.1813, 0.9398, 0.9446], ["O", 0.5202, 0.3636, 0.6059], ["O", 0.3739, 0.8944, 0.4608], ["N", 0.1312, 0.6379, 0.5549], ["Sc", 0.5321, 0.9489, 0.897], ["O", 0.1674, 0.8345, 0.8348], ["Sc", 0.0337, 0.9891, 0.8275], ["O", 0.9166, 0.6906, 0.5019], ["Al", 0.3635, 0.4003, 0.6085], ["O", 0.4935, 0.2571, 0.6918], ["Al", 0.3577, 0.8295, 0.5528], ["Al", 0.6832, 0.1185, 0.9282], ["O", 0.3023, 0.2735, 0.6325], ["O", 0.7867, 0.2157, 0.9061], ["Sc", 0.7313, 0.6332, 0.5187], ["Al", 0.8969, 0.1314, 0.7771], ["Al", 0.682, 0.5698, 0.6575], ["O", 0.042, 0.1409, 0.9595], ["Al", 0.6614, 0.2791, 0.6765], ["O", 0.6254, 0.8699, 0.7642], ["O", 0.1175, 0.4018, 0.7247], ["Sc", 0.7246, 0.0118, 0.6626], ["O", 0.3063, 0.3712, 0.7791], ["O", 0.1621, 0.1547, 0.557], ["Sc", 0.8944, 0.6653, 0.8461], ["Al", 0.0586, 0.4245, 0.8617], ["O", 0.1734, 0.9124, 0.7266], ["Al", 0.534, 0.1588, 0.8449], ["Al", 0.1896, 0.7679, 0.7051], ["N", 0.198, 0.0745, 0.8086], ["Sc", 0.1107, 0.8295, 0.5856], ["Sc", 0.4168, 0.8821, 0.6407], ["N", 0.2733, 0.1631, 0.7192], ["O", 0.8181, 0.7352, 0.8942], ["O", 0.1468, 0.7479, 0.4731], ["Al", 0.1415, 0.607, 0.9212], ["Sc", 0.24, 0.6069, 0.4994], ["O", 0.8911, 0.3736, 0.465], ["O", 0.4792, 0.3415, 0.9567], ["O", 0.5848, 0.3613, 0.7651], ["O", 0.3365, 0.5438, 0.632], ["O", 0.2626, 0.5042, 0.941], ["Al", 0.2497, 0.028, 0.7532], ["O", 0.984, 0.2149, 0.7348], ["Sc", 0.9823, 0.9296, 0.7081], ["Al", 0.5611, 0.4684, 0.9385], ["O", 0.463, 0.4814, 0.8934], ["N", 0.1005, 0.6473, 0.9727], ["Al", 0.1766, 0.0548, 0.513], ["Al", 0.8465, 0.8742, 0.9147], ["O", 0.3931, 0.2367, 0.8523], ["Al", 0.915, 0.2041, 0.6817], ["Al", 0.1325, 0.2514, 0.7097], ["Al", 0.4544, 0.4237, 0.5238], ["O", 0.4139, 0.4841, 0.475], ["O", 0.9693, 0.9553, 0.8913], ["O", 0.8397, 0.7619, 0.7935], ["O", 0.368, 0.6807, 0.5352], ["Al", 0.6781, 0.2214, 0.7738], ["O", 0.13, 0.9594, 0.6276], ["O", 0.3841, 0.0629, 0.634], ["O", 0.9934, 0.3383, 0.553], ["O", 0.7257, 0.1954, 0.7179], ["O", 0.7161, 0.4553, 0.9438], ["O", 0.037, 0.7594, 0.6868], ["O", 0.5707, 0.9078, 0.6714], ["Al", 0.6483, 0.4223, 0.579], ["O", 0.9317, 0.8839, 0.9647], ["O", 0.7827, 0.6812, 0.6734], ["N", 0.9546, 0.9744, 0.7705], ["O", 0.503, 0.2695, 0.5296], ["O", 0.8892, 0.8657, 0.4511], ["O", 0.2767, 0.7004, 0.8986], ["N", 0.0739, 0.5921, 0.8697], ["O", 0.7328, 0.5198, 0.6102], ["O", 0.4892, 0.8765, 0.5795], ["Al", 0.7901, 0.912, 0.7693], ["Al", 0.8244, 0.248, 0.848], ["O", 0.7235, 0.8018, 0.5444], ["Al", 0.9317, 0.6789, 0.653], ["O", 0.7121, 0.9607, 0.9195], ["O", 0.6664, 0.238, 0.8363], ["O", 0.5766, 0.0879, 0.4627], ["Al", 0.0603, 0.5337, 0.7001], ["O", 0.506, 0.6194, 0.9539], ["O", 0.0922, 0.4885, 0.4888], ["O", 0.6604, 0.6458, 0.4603], ["Al", 0.282, 0.5211, 0.7592], ["Sc", 0.4313, 0.2727, 0.7503], ["Sc", 0.5228, 0.1758, 0.593], ["O", 0.3559, 0.9255, 0.8763], ["O", 0.7964, 0.8868, 0.7126], ["O", 0.7575, 0.3151, 0.5693], ["O", 0.9394, 0.1431, 0.8336], ["O", 0.9795, 0.8913, 0.5432], ["O", 0.9413, 0.7645, 0.6077], ["N", 0.3086, 0.439, 0.5553], ["Al", 0.2779, 0.6139, 0.5817], ["Al", 0.6353, 0.9207, 0.5672], ["O", 0.8998, 0.0524, 0.6713], ["O", 0.5525, 0.9931, 0.8391], ["O", 0.3745, 0.9419, 0.7797], ["Al", 0.2905, 0.8546, 0.9188], ["Al", 0.8489, 0.344, 0.5239], ["Sc", 0.8971, 0.4127, 0.6109], ["Al", 0.3816, 0.5933, 0.9198], ["Sc", 0.9568, 0.3986, 0.7685], ["Al", 0.5322, 0.9782, 0.7846], ["O", 0.753, 0.9396, 0.6045], ["O", 0.2904, 0.7729, 0.6015], ["O", 0.8985, 0.3618, 0.9756], ["O", 0.8552, 0.5064, 0.5373], ["Al", 0.0022, 0.8274, 0.4916], ["O", 0.1899, 0.3434, 0.8803], ["Sc", 0.3569, 0.3304, 0.9028], ["Al", 0.8185, 0.6222, 0.7659], ["Sc", 0.2254, 0.2605, 0.8213], ["O", 0.6694, 0.6162, 0.7474]]}, "structure_after_r2scan": {"lattice_angstrom": [[11.115, 0.0, 0.0], [0.0, 11.115, 0.0], [0.0, 0.0, 32.057]], "sites_fractional": [["Ga", 0.9821, 0.9855, 0.4274], ["Ga", 0.2412, 0.2322, 0.4299], ["Ga", 0.9972, 0.4651, 0.4393], ["Ga", 0.2492, 0.8084, 0.4341], ["Ga", 0.4886, 0.9769, 0.4339], ["Ga", 0.7641, 0.2775, 0.4385], ["Ga", 0.5196, 0.5425, 0.4384], ["Ga", 0.7645, 0.7524, 0.4301], ["P", 0.1293, 0.3713, 0.3913], ["As", 0.38, 0.1204, 0.3891], ["P", 0.1214, 0.8872, 0.3836], ["As", 0.3701, 0.6445, 0.3944], ["P", 0.6243, 0.3874, 0.3959], ["As", 0.8668, 0.135, 0.3923], ["P", 0.6275, 0.8706, 0.3902], ["As", 0.8909, 0.6132, 0.3928], ["Ga", 0.0042, 0.2482, 0.3472], ["Ga", 0.2479, 0.0064, 0.3441], ["Ga", 0.0057, 0.7458, 0.3466], ["Ga", 0.2529, 0.5069, 0.3491], ["Ga", 0.5091, 0.2569, 0.3491], ["Ga", 0.7433, 0.0013, 0.3479], ["Ga", 0.5046, 0.7499, 0.3472], ["Ga", 0.7482, 0.5013, 0.3489], ["P", 0.125, 0.125, 0.3034], ["As", 0.375, 0.375, 0.3034], ["P", 0.125, 0.625, 0.3034], ["As", 0.375, 0.875, 0.3034], ["P", 0.625, 0.125, 0.3034], ["As", 0.875, 0.375, 0.3034], ["P", 0.625, 0.625, 0.3034], ["As", 0.875, 0.875, 0.3034], ["Ga", 0.0044, 0.0, 0.26], ["Ga", 0.2456, 0.25, 0.26], ["Ga", 0.0044, 0.5, 0.26], ["Ga", 0.2456, 0.75, 0.26], ["Ga", 0.5044, 0.0, 0.26], ["Ga", 0.7456, 0.25, 0.26], ["Ga", 0.5044, 0.5, 0.26], ["Ga", 0.7456, 0.75, 0.26], ["P", 0.125, 0.375, 0.2167], ["As", 0.375, 0.125, 0.2167], ["P", 0.125, 0.875, 0.2167], ["As", 0.375, 0.625, 0.2167], ["P", 0.625, 0.375, 0.2167], ["As", 0.875, 0.125, 0.2167], ["P", 0.625, 0.875, 0.2167], ["As", 0.875, 0.625, 0.2167], ["Ga", 0.0044, 0.25, 0.1734], ["Ga", 0.2456, 0.0, 0.1734], ["Ga", 0.0044, 0.75, 0.1734], ["Ga", 0.2456, 0.5, 0.1734], ["Ga", 0.5044, 0.25, 0.1734], ["Ga", 0.7456, 0.0, 0.1734], ["Ga", 0.5044, 0.75, 0.1734], ["Ga", 0.7456, 0.5, 0.1734], ["P", 0.125, 0.125, 0.13], ["As", 0.375, 0.375, 0.13], ["P", 0.125, 0.625, 0.13], ["As", 0.375, 0.875, 0.13], ["P", 0.625, 0.125, 0.13], ["As", 0.875, 0.375, 0.13], ["P", 0.625, 0.625, 0.13], ["As", 0.875, 0.875, 0.13], ["Ga", 0.0129, 0.9959, 0.0881], ["Ga", 0.2461, 0.2484, 0.0841], ["Ga", 0.0026, 0.5006, 0.0848], ["Ga", 0.2459, 0.7477, 0.0873], ["Ga", 0.4982, 0.0009, 0.0844], ["Ga", 0.747, 0.2487, 0.0887], ["Ga", 0.5038, 0.502, 0.0863], ["Ga", 0.7436, 0.7462, 0.0863], ["P", 0.1218, 0.3719, 0.0396], ["As", 0.3706, 0.1232, 0.0359], ["P", 0.1314, 0.8739, 0.0434], ["As", 0.366, 0.6205, 0.0417], ["P", 0.6281, 0.3743, 0.0453], ["As", 0.8801, 0.1201, 0.0483], ["P", 0.6157, 0.8599, 0.0414], ["As", 0.8708, 0.6282, 0.0396], ["Ga", 0.9935, 0.241, 0.9997], ["Ga", 0.2794, 0.9534, 0.9949], ["Ga", 0.0028, 0.761, 0.9988], ["Ga", 0.2003, 0.5356, 0.9993], ["Ga", 0.5276, 0.2399, 0.9996], ["Ga", 0.7184, 0.0218, 0.0143], ["Ga", 0.4764, 0.7519, 0.9946], ["Ga", 0.7766, 0.462, 0.002], ["N", 0.9811, 0.5254, 0.6475], ["Al", 0.8453, 0.8463, 0.5726], ["O", 0.2402, 0.5954, 0.7981], ["O", 0.6308, 0.4379, 0.6863], ["Al", 0.0259, 0.9932, 0.9404], ["O", 0.5125, 0.1371, 0.7815], ["O", 0.8464, 0.5253, 0.809], ["O", 0.0472, 0.2291, 0.6625], ["O", 0.2358, 0.9281, 0.5383], ["Al", 0.598, 0.1639, 0.5064], ["O", 0.3271, 0.7666, 0.683], ["O", 0.4039, 0.5168, 0.7249], ["O", 0.8203, 0.2827, 0.7911], ["O", 0.067, 0.3648, 0.8126], ["Al", 0.5668, 0.4872, 0.7342], ["N", 0.6506, 0.1387, 0.9829], ["O", 0.9036, 0.376, 0.879], ["Al", 0.1769, 0.6722, 0.8373], ["O", 0.7343, 0.2396, 0.4937], ["O", 0.5986, 0.0638, 0.5494], ["O", 0.6331, 0.1539, 0.6382], ["O", 0.7376, 0.0652, 0.7822], ["Sc", 0.144, 0.13, 0.6191], ["Al", 0.2771, 0.938, 0.8266], ["N", 0.397, 0.8638, 0.9602], ["O", 0.5335, 0.1195, 0.9037], ["O", 0.0687, 0.9813, 0.4769], ["O", 0.5325, 0.6508, 0.6686], ["O", 0.8103, 0.3081, 0.6555], ["Al", 0.8274, 0.3511, 0.9261], ["Al", 0.9896, 0.5753, 0.5279], ["O", 0.581, 0.4998, 0.5351], ["Sc", 0.1462, 0.3219, 0.5322], ["O", 0.1876, 0.61, 0.7145], ["O", 0.9286, 0.5539, 0.7357], ["O", 0.1994, 0.1956, 0.4827], ["Al", 0.359, 0.1774, 0.6705], ["Sc", 0.6368, 0.7755, 0.708], ["Al", 0.3793, 0.6138, 0.6788], ["O", 0.1744, 0.9374, 0.9445], ["O", 0.5056, 0.3576, 0.6052], ["O", 0.3706, 0.8898, 0.4594], ["N", 0.1215, 0.637, 0.5545], ["Sc", 0.5227, 0.9446, 0.8981], ["O", 0.1592, 0.8282, 0.8338], ["Sc", 0.0245, 0.9845, 0.8282], ["O", 0.9074, 0.6875, 0.5008], ["Al", 0.3488, 0.3966, 0.6085], ["O", 0.4849, 0.2487, 0.6914], ["Al", 0.3476, 0.8272, 0.5533], ["Al", 0.6761, 0.1151, 0.9286], ["O", 0.2838, 0.272, 0.6335], ["O", 0.7782, 0.2136, 0.9064], ["Sc", 0.7207, 0.6269, 0.519], ["Al", 0.889, 0.1294, 0.7789], ["Al", 0.6653, 0.5679, 0.657], ["O", 0.0322, 0.1382, 0.9587], ["Al", 0.6506, 0.2773, 0.6765], ["O", 0.6162, 0.8673, 0.7644], ["O", 0.1195, 0.4052, 0.7264], ["Sc", 0.7183, 0.0056, 0.661], ["O", 0.2958, 0.3581, 0.7794], ["O", 0.1497, 0.1519, 0.557], ["Sc", 0.8824, 0.6599, 0.8471], ["Al", 0.0509, 0.421, 0.8627], ["O", 0.1612, 0.9092, 0.7264], ["Al", 0.5247, 0.1548, 0.846], ["Al", 0.1784, 0.768, 0.7027], ["N", 0.1885, 0.0699, 0.8086], ["Sc", 0.1003, 0.8289, 0.586], ["Sc", 0.4102, 0.8817, 0.6406], ["N", 0.2609, 0.1573, 0.7177], ["O", 0.8081, 0.7314, 0.895], ["O", 0.1391, 0.7421, 0.4718], ["Al", 0.1374, 0.6058, 0.9206], ["Sc", 0.2322, 0.6025, 0.5001], ["O", 0.8838, 0.3703, 0.4646], ["O", 0.4755, 0.3408, 0.9559], ["O", 0.5754, 0.3568, 0.7644], ["O", 0.3249, 0.5422, 0.6314], ["O", 0.2585, 0.5024, 0.9409], ["Al", 0.2385, 0.0241, 0.7531], ["O", 0.9759, 0.2178, 0.7375], ["Sc", 0.9716, 0.9286, 0.7086], ["Al", 0.5564, 0.4688, 0.9381], ["O", 0.4578, 0.4826, 0.8931], ["N", 0.0982, 0.648, 0.9722], ["Al", 0.167, 0.0525, 0.5134], ["Al", 0.838, 0.8696, 0.9159], ["O", 0.3848, 0.2334, 0.8536], ["Al", 0.891, 0.2068, 0.6865], ["Al", 0.1213, 0.2506, 0.7108], ["Al", 0.4421, 0.4174, 0.5231], ["O", 0.4031, 0.4795, 0.4741], ["O", 0.9617, 0.9482, 0.8919], ["O", 0.8292, 0.7582, 0.7939], ["O", 0.3581, 0.6788, 0.5354], ["Al", 0.6701, 0.2204, 0.7749], ["O", 0.1177, 0.9636, 0.6268], ["O", 0.3863, 0.0639, 0.6325], ["O", 0.981, 0.3311, 0.554], ["O", 0.7274, 0.2028, 0.7182], ["O", 0.7113, 0.4541, 0.9439], ["O", 0.025, 0.7597, 0.6849], ["O", 0.5649, 0.9041, 0.6707], ["Al", 0.6339, 0.419, 0.5789], ["O", 0.9241, 0.8812, 0.9655], ["O", 0.7682, 0.6791, 0.6718], ["N", 0.9454, 0.9717, 0.7712], ["O", 0.4915, 0.2643, 0.528], ["O", 0.8844, 0.8627, 0.4497], ["O", 0.2711, 0.6972, 0.8984], ["N", 0.0637, 0.5892, 0.8699], ["O", 0.7158, 0.5202, 0.6091], ["O", 0.4808, 0.8716, 0.5793], ["Al", 0.7804, 0.9098, 0.7694], ["Al", 0.815, 0.2447, 0.8493], ["O", 0.7137, 0.7985, 0.5426], ["Al", 0.9178, 0.6768, 0.6521], ["O", 0.704, 0.9569, 0.9203], ["O", 0.6567, 0.2337, 0.8367], ["O", 0.5742, 0.0856, 0.4615], ["Al", 0.0496, 0.5312, 0.6985], ["O", 0.5021, 0.6195, 0.9537], ["O", 0.083, 0.4845, 0.4896], ["O", 0.6543, 0.6414, 0.4599], ["Al", 0.2551, 0.5007, 0.7545], ["Sc", 0.4224, 0.2667, 0.7501], ["Sc", 0.5168, 0.17, 0.5935], ["O", 0.3473, 0.9218, 0.8759], ["O", 0.7887, 0.8808, 0.7129], ["O", 0.7432, 0.3127, 0.5692], ["O", 0.9288, 0.138, 0.8349], ["O", 0.9709, 0.8879, 0.5422], ["O", 0.9293, 0.7608, 0.6064], ["N", 0.297, 0.436, 0.5546], ["Al", 0.2669, 0.6127, 0.5821], ["Al", 0.6257, 0.9164, 0.5661], ["O", 0.8893, 0.0543, 0.6732], ["O", 0.5434, 0.9894, 0.8398], ["O", 0.3653, 0.9379, 0.7794], ["Al", 0.2824, 0.8512, 0.9184], ["Al", 0.8381, 0.3394, 0.5247], ["Sc", 0.8836, 0.4096, 0.6113], ["Al", 0.3769, 0.593, 0.9202], ["Sc", 0.9454, 0.3991, 0.771], ["Al", 0.5225, 0.9745, 0.7854], ["O", 0.7449, 0.9368, 0.6026], ["O", 0.2783, 0.7725, 0.6014], ["O", 0.8938, 0.3609, 0.9759], ["O", 0.8466, 0.5023, 0.5369], ["Al", 0.9961, 0.823, 0.4909], ["O", 0.1821, 0.342, 0.8815], ["Sc", 0.3509, 0.3321, 0.9033], ["Al", 0.8089, 0.6196, 0.7656], ["Sc", 0.2164, 0.2549, 0.823], ["O", 0.6595, 0.6106, 0.7471]]}, "definitions": "The barrier for holes is the channel's valence edge less the insulator's, and that for electrons is the insulator's conduction edge less the channel's. By our own rule, the glass's valence edge passes over one filled level for every 20 anions, which in oxides usually puts it 0.2 to 0.7 eV under the highest, and with nitrogen can put it further. Its conduction edge passes over up to as many empty levels that are spread over fewer than ten atoms.", "run_times": ["r²SCAN and HSE06 on the channel's crystal in our DFT code (8 atoms): 49 s on 16 vCPUs (AMD EPYC).", "melt, quench and vibrations of the glass with PET-MAD, 6 runs (119 atoms): 2,479 to 2,746 s each on 4 vCPUs (AMD EPYC).", "r²SCAN relaxation of the glass in our DFT code, 6 runs (119 atoms): 122 to 340 s each on 16 vCPUs (AMD EPYC, Intel Xeon).", "levels of the glass in our DFT code, once with HSE06 and twice with dielectric-dependent PBE0, 6 runs (119 atoms): 233 to 469 s each on 16 vCPUs (AMD EPYC, Intel Xeon).", "melt and quench of the insulator on the channel with PET-MAD, 10 runs (245 atoms): 1,205 to 2,861 s each on 16 vCPUs (AMD EPYC).", "r²SCAN relaxation of the stack in our DFT code, 10 runs (245 atoms): 169 to 344 s each on 16 vCPUs (AMD EPYC, Intel Xeon)."]}